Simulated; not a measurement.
{"formula": "TlCo2Br6", "space_group": "C2/c", "property": "magnetic ground state among collinear orders", "method": {"name": "r²SCAN+U+rVV10 (U = 2.3 eV on Co)", "program": "dft", "known_error": "On oxides and halides with a U in our tests, it told rightly whether a magnet has a net moment or is an antiferromagnet in 158 of 184, missed measured ordered moments by 0.3 μB on average, and gave an order to 10 of 11 that really have none. Its competing phases and elements may have used any of our builds. Put on one zero, their energies agreed within 0.13 meV per atom in nine of ten, but about one magnetic run in fifty ended in another state."}, "notes": ["The moments are spins alone, and a site's is that within a sphere whose radius is about 0.4 of its atom's shortest bond.", "A label such as Br1 counts that element's sites, in the structure's order.", "The values with spin–orbit coupling rest on a further run, with no atom moved and the spins started along c. All the others leave it out.", "In our tests on five chlorides and bromides, the gap in r²SCAN with a U was up to 1.5 eV too narrow."], "caution": "Some of these results are doubtful; see the notes after them.", "values": {"magnetic_order": "antiferromagnetic", "kind_of_order_is_decided_in_this_method": true, "net_moment_μB_per_formula_unit": 0.0, "site_moments_μB": {"Tl": [0.18, -0.18], "Co": [2.58, -2.58], "Br1": [0.04, -0.04], "Br2": [0.05, -0.05]}, "with_spin_orbit": {"sizes_of_spin_moments_μB": {"Tl": 0.18, "Co": 2.58}}, "without_it_on_the_same_k_points": {"sizes_of_spin_moments_μB": {"Tl": 0.18, "Co": 2.58}}, "list_of_orders": [{"order": "the ground state's order (spins opposed in all of the Co–Co pairs at 3.90 Å, none at 5.14 Å and all at 5.21 Å)", "energy_meV_per_magnetic_atom": -11.2}, {"order": "spins opposed in all of the Co–Co pairs at 3.90 Å, none at 5.14 Å and none at 5.21 Å", "energy_meV_per_magnetic_atom": -7.6}, {"order": "spins opposed in half of the Co–Co pairs at 3.90 Å, half at 5.14 Å and half at 5.21 Å", "energy_meV_per_magnetic_atom": -1.5}, {"order": "parallel spins", "energy_meV_per_magnetic_atom": 0}]}, "structure": {"cell": {"a": 13.479, "b": 12.1, "c": 6.932, "beta": 102.92}, "sites": [["Tl", "4e", 0, 0.1311, 0.25], ["Co", "8f", 0.1941, 0.4259, 0.2868], ["Br", "8f", 0.1355, 0.2653, 0.0914], ["Br", "8f", 0.1225, 0.0772, 0.653], ["Br", "8f", 0.1313, 0.4126, 0.5889]], "relaxed_in": "r²SCAN+U+rVV10 (U = 2.3 eV on Co)", "starting_structure": "a calculated one from the Alexandria database"}, "ground_state": {"method": "r²SCAN+U+rVV10", "program": "dft", "energy_above_hull_meV_per_atom": 97}, "notes_on_the_results": {"notes": ["By their coarse meshes of k-points, the list's energies can be several meV off.", "The crystal's relaxation moved far from the starting structure.", "Spins are opposed in all of the Co–Co pairs at 3.90 Å and in none at 5.14 Å. The spins form alternating (001) layers, 3.4 Å apart.", "This is the lowest state found from 16 collinear starts. The list's distances and energies, per Co, are from rougher runs with fewer k-points, on the structure relaxed from parallel spins. With the full k-points, and relaxed only where that promised a gain, this state lies 9.9 meV per Co below parallel spins. Relaxing this order promised next to no gain, so its structure is the one to which the parallel start relaxed. The list leaves out further states, from +2.9 up.", "The electrons with a U may settle in several states, and this is the lowest that a search found in this cell."]}}